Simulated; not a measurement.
{"formula": "YAu3Si2", "space_group": "C2/m", "property": "relaxed structure and formation energy", "method": {"name": "r²SCAN", "program": "our DFT code", "known_error": "On alloys and other crystals with few anions or none in our tests, it missed measured formation enthalpies by 0.05 eV per atom and volumes by 1.5% on average. Its competing phases and elements may have used any of our builds. Put on one zero, their energies agreed within 0.13 meV per atom in nine of ten, but about one magnetic run in fifty ended in another state."}, "notes": ["A learned potential took the relaxation's first steps, and DFT finished it. No distortion of lower symmetry was looked for, except any that an order of spins or orbitals brings, so the crystal may be unstable against one.", "The values with spin–orbit coupling rest on a further run, with no atom moved. All the others leave it out. In our tests on six compounds, our DFT code and VASP differed by 0.01 eV per atom on average in the coupling's effect on the formation energy.", "The hull is built from a list of measured and predicted phases of these elements, in the same method. Most of those were relaxed by a learned potential and then loosely by DFT, which in a few left the potential's cell as it was.", "In our tests the cohesive energies of 22 transition metals missed by 0.4 eV per atom on average, and a compound carries its elements' errors in proportion.", "The states at the Fermi level are averaged over about 0.1 eV.", "A label such as Au1 counts that element's sites, in the structure's order.", "The formation energy is relative to hcp Y (ferromagnetic in r²SCAN, unlike the real metal; the moments lower that metal by about 40 meV per Y atom), fcc Au and diamond Si.", "Our list of phases has no other structure of this formula, so none was compared."], "caution": "Some of these results are doubtful; see the notes after them.", "values": {"formation_energy_eV_per_atom": -0.505, "energy_above_hull_meV_per_atom": 27, "cohesive_energy_eV_per_atom": 4.46, "band_gap_eV": 0.0, "states_at_fermi_level_per_eV_per_atom": 0.32, "unenhanced_sommerfeld_coefficient_mJ_per_K2_per_mol_of_atoms": 0.76, "density_g_per_cm3": 10.79, "volume_Å3_per_atom": 18.89, "magnetic_order": "none", "formation_energy_with_spin_orbit_eV_per_atom": -0.525, "band_gap_with_spin_orbit_eV": 0.0, "states_at_fermi_level_with_spin_orbit_per_eV_per_atom": 0.33, "dimensions_of_bonding": 3, "is_polar": false, "nearest_neighbours_Å": {"Si–Si": 2.32, "Au–Si": 2.41, "Y–Au": 3.09}, "neighbours": {"Y": "8 Au at 3.09 to 3.68 Å and 7 Si at 3.13 to 3.35 Å", "Au1": "3 Si (2 at 2.51 and 1 at 2.54 Å), 7 Au at 2.97 to 3.44 Å and 2 Y at 3.15 and 3.33 Å", "Au2": "4 Si (1 at 2.41, 1 at 2.53 and 2 at 3.02 Å, the nearest two 127° apart), 5 Au (4 at 2.97 and 1 at 3.07 Å) and 3 Y (2 at 3.10 and 1 at 3.68 Å)", "Au3": "3 Si (2 at 2.46 and 1 at 2.51 Å), 1 Au at 3.07 Å and 3 Y (2 at 3.09 and 1 at 3.15 Å)", "Si1": "6 Au (4 at 2.41 to 2.54 and 2 at 3.02 Å) and 3 Y (1 at 3.13 and 2 at 3.23 Å)", "Si2": "1 Si at 2.32 Å, 4 Au (3 at 2.51 and 1 at 2.53 Å) and 4 Y (2 at 3.18 and 2 at 3.35 Å)"}, "lowest_mixture_of_other_formulas": [{"formula": "Y2Au6Si3", "space_group": "P-62m", "share_of_atoms": 0.917, "formation_energy_eV_per_atom": -0.58, "structure_is_from": "Alexandria"}, {"formula": "Si", "share_of_atoms": 0.083}], "energy_above_that_mixture_meV_per_atom": 27}, "structure": {"cell": {"a": 15.784, "b": 4.306, "c": 7.372, "beta": 115.23}, "sites": [["Y", "4i", 0.1479, 0, 0.0725], ["Au", "4i", 0.0453, 0, 0.3577], ["Au", "4i", 0.3185, 0, 0.6018], ["Au", "4i", 0.3681, 0, 0.2412], ["Si", "4i", 0.1891, 0, 0.6927], ["Si", "4i", 0.4914, 0, 0.8355]], "relaxed_in": "r²SCAN", "before_relaxation": {"source": "a calculated one from the Alexandria database", "space_group": "C2/m", "cell": {"a": 15.839, "b": 4.312, "c": 7.463, "beta": 115.8}, "sites": [["Y", "4i", 0.1466, 0, 0.0736], ["Au", "4i", 0.0433, 0, 0.3604], ["Au", "4i", 0.3183, 0, 0.5954], ["Au", "4i", 0.3704, 0, 0.2429], ["Si", "4i", 0.1916, 0, 0.6972], ["Si", "4i", 0.4904, 0, 0.8374]]}}, "notes_on_the_results": {"notes": ["In a separate calculation of its elastic constants at 0 K, a strain lowered the structure's energy, so it came out mechanically unstable. These values are for it undistorted.", "The relaxed crystal is itself among the listed phases, one from Alexandria.", "No lower state came from starting with parallel spins."]}, "run_times": {"relaxation_and_ground_state": ["The learned potential PET-MAD, first guess at the structure, which DFT may not use (12 atoms): 10 s on 4 vCPUs (AMD EPYC).", "Our DFT code, r²SCAN single point, 2 runs (12 atoms): 16 s (160 k-points, light settings) and 20 s (48 k-points, spin-polarised) on 4 vCPUs (Intel Xeon).", "Our DFT code, r²SCAN single point, 3 runs (12 atoms): from 6 s (160 k-points, spin-polarised, light settings) to 17 s (432 k-points) on 16 vCPUs, summing to 32 s.", "Our DFT code, r²SCAN relaxation, 2 runs (12 atoms): 11 s (200 k-points, 7 steps) and 20 s (432 k-points, 4 steps) on 16 vCPUs.", "Our DFT code, r²SCAN single point with band energies (12 atoms, 192 k-points, bands at 282 k-points): 11 s on 16 vCPUs (AMD EPYC).", "Our DFT code, r²SCAN single point with density of states (12 atoms, 80 k-points, 640-point k-mesh for the density of states): 17 s on 16 vCPUs (Intel Xeon).", "Our DFT code, r²SCAN+SOC single point with density of states (12 atoms, 80 k-points, 640-point k-mesh for the density of states): 83 s on 16 vCPUs (Intel Xeon).", "Together these used 49 vCPU-minutes."]}}